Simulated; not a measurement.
{"formula": "MnCo2InC", "space_group": "P4/mmm", "property": "orbital make-up of the electronic states", "method": {"name": "r²SCAN, with Löwdin's projections of the states", "program": "our DFT code", "known_error": "In our tests on 61 crystals, our DFT code and VASP agreed within 0.05 eV on a centre and 1 point on a share nine times in ten, but another choice of orbitals often changes a share by 10 to 60% of itself, and typically moves a centre by 0.1 eV, or by 0.3 for an early metal's d and 0.7 for a metal's p."}, "notes": ["Our DFT code projects the states on free atoms' orbitals, made orthogonal by Löwdin's method, and our own script averages over energy, so counts and shares are approximate.", "A shell's centre is the mean energy of the middle 80% of its filled states, over all its element's atoms, and its marks are the means around their 10% and 90% points. Its count includes its share of the bonds, so a formally empty shell has one too.", "Energies are from the Fermi level, and states are counted down to −12 eV, or −17 for In 5s, In 5p and C 2p. A shell may have gaps between its marks, so its centre is a mean and needn't be a level. Weight in a distant band can pull a mark far out, and the centre too.", "Densities of states are of both spins, and are converged to about 5%, except beside narrow peaks and in dips. Those at the Fermi level are averaged over about 0.1 eV, so beside a steep edge they take in its tail.", "The rest of the states lies in shells that aren't named, such as most elements' outer s, or in no orbital, as between the atoms. Most metals' empty p shells aren't projected on, so their neighbours' counts and shares take in part of that weight.", "These states are calculated without spin–orbit coupling, which would split In 5p.", "The remaining notes are on the crystal's structure and ground state.", "r²SCAN puts the magnetic metals Cr, Fe and Co too low in energy beside many of their compounds, so one that has been made can seem unstable, most of all where that element is among its competing phases.", "r²SCAN can give a metal moments that are too large, or that the real one lacks, and can choose the wrong order."], "caution": "The crystal's structure or ground state is in some doubt; see the notes after the results.", "structure": {"cell": {"a": 3.916, "c": 3.938}, "sites": [["Mn", "1a", 0, 0, 0], ["Co", "2e", 0, 0.5, 0.5], ["In", "1c", 0.5, 0.5, 0], ["C", "1b", 0, 0, 0.5]], "relaxed_in": "r²SCAN", "starting_structure": "a calculated one from the Alexandria database"}, "values": {"filled_shells": {"Mn 3d": {"electrons_per_atom": 5.7, "centre_eV": -2.72, "lower_mark_eV": -5.3, "upper_mark_eV": -0.8}, "Co 3d": {"electrons_per_atom": 7.7, "centre_eV": -2.53, "lower_mark_eV": -4.9, "upper_mark_eV": -0.9}, "In 5s": {"electrons_per_atom": 1.3, "centre_eV": -6.98, "lower_mark_eV": -8.4, "upper_mark_eV": -3.1}, "In 5p": {"electrons_per_atom": 2.5, "centre_eV": -3.76, "lower_mark_eV": -7.6, "upper_mark_eV": -1.2}, "C 2p": {"electrons_per_atom": 3.6, "centre_eV": -5.18, "lower_mark_eV": -7.4, "upper_mark_eV": -2.1}}, "states_at_the_fermi_level_per_eV_per_atom": 0.38, "mean_states_per_eV_per_atom_in_ranges_from_the_fermi_level": {"−1.5 to 0 eV": 0.78, "−0.3 to 0 eV": 0.58, "0 to 0.3 eV": 0.33, "0 to 1.5 eV": 0.59}, "shares_at_the_fermi_level_percent": {"Co 3d": 56, "Mn 3d": 26, "In 5p": 7, "C 2p": 5, "In 5s": 2, "the rest": 5}, "states_at_the_fermi_level_per_eV_per_atom_of_its_element": {"Mn 3d": 0.49, "Co 3d": 0.53, "In 5s": 0.035, "In 5p": 0.13, "C 2p": 0.089}}, "ground_state": {"method": "r²SCAN", "program": "our DFT code", "energy_above_hull_meV_per_atom": 140, "magnetic_order": "antiferromagnetic"}, "notes_on_the_results": {"notes": ["Within 1.5 eV of the Fermi level the density of states, per eV and atom and averaged over about 0.1 eV, is highest (1.58) at the lower end of that range. Within 1.5 eV of the Fermi level it is lowest (0.32) at +0.10 eV.", "The remaining notes are on the crystal's structure and ground state.", "In its magnetic order, a distortion strains the crystal by up to 1.9%, which is averaged out in the structure that is given."]}, "run_times": {"this_property": ["Our DFT code, r²SCAN single point with density of states (10 atoms, 8×8×8 k-mesh, 3,150-point k-mesh for the density of states, spin-polarised): 1.9 min on 16 vCPUs (AMD EPYC)."]}}